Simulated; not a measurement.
{"formula": "Au8In2Sb", "space_group": "P-1", "property": "relaxed structure and formation energy", "method": {"name": "r²SCAN", "program": "dft", "known_error": "On alloys and other crystals with few anions or none in our tests, it missed measured formation enthalpies by 0.05 eV per atom and volumes by 1.5% on average. Its competing phases and elements may have used any of our builds. Put on one zero, their energies agreed within 0.13 meV per atom in nine of ten, but about one magnetic run in fifty ended in another state."}, "notes": ["A learned potential took the relaxation's first steps, and DFT finished it. No distortion of lower symmetry was looked for, except any that an order of spins or orbitals brings, so the crystal may be unstable against one.", "The values with spin–orbit coupling rest on a further run, with no atom moved. All the others leave it out.", "The hull is built from a list of measured and predicted phases of these elements, in the same method. Most of those were relaxed by a learned potential and then loosely by DFT, which in a few left the potential's cell as it was.", "In our tests the cohesive energies of 22 transition metals missed by 0.4 eV per atom on average, and a compound carries its elements' errors in proportion.", "The states at the Fermi level are averaged over about 0.1 eV.", "A label such as Au1 counts that element's sites, in the structure's order.", "The formation energy is relative to fcc Au, tetragonal In and rhombohedral Sb.", "Our list of phases has no other structure of this formula, so none was compared."], "caution": "Some of these results are doubtful; see the notes after them.", "values": {"formation_energy_eV_per_atom": -0.061, "energy_above_hull_meV_per_atom": 52, "cohesive_energy_eV_per_atom": 3.22, "band_gap_eV": 0.0, "states_at_fermi_level_per_eV_per_atom": 0.3, "unenhanced_sommerfeld_coefficient_mJ_per_K2_per_mol_of_atoms": 0.7, "density_g_per_cm3": 14.17, "volume_Å3_per_atom": 20.53, "magnetic_order": "none", "formation_energy_with_spin_orbit_eV_per_atom": -0.054, "band_gap_with_spin_orbit_eV": 0.0, "states_at_fermi_level_with_spin_orbit_per_eV_per_atom": 0.31, "dimensions_of_bonding": 3, "is_polar": false, "nearest_neighbours_Å": {"Au–In": 2.76, "Au–Au": 2.79, "Au–Sb": 2.81}, "neighbours": {"Au1": "8 Au at 2.79 to 3.41 Å, 1 In at 2.88 Å and 1 Sb at 3.00 Å", "Au2": "3 In (1 at 2.76, 1 at 2.80 and 1 at 2.81 Å), 4 Au at 2.82 to 3.11 Å and 1 Sb at 3.43 Å", "Au3": "7 Au at 2.79 to 3.41 Å, 2 In at 2.84 and 2.86 Å and 1 Sb at 2.87 Å", "Au4": "7 Au at 2.81 to 3.25 Å, 2 Sb at 2.81 and 2.87 Å and 1 In at 2.94 Å", "In": "7 Au at 2.76 to 2.94 Å and 2 In at 3.35 and 3.38 Å", "Sb": "10 Au (8 at 2.81 to 3.00 and 2 at 3.43 Å)"}, "lowest_mixture_of_other_formulas": [{"formula": "Au5In", "space_group": "R32", "share_of_atoms": 0.545, "formation_energy_eV_per_atom": -0.095, "structure_is_from": "Alexandria"}, {"formula": "Au2InSb", "space_group": "P-6m2", "share_of_atoms": 0.364, "formation_energy_eV_per_atom": -0.167, "structure_is_by_analogy": true}, {"formula": "Au", "share_of_atoms": 0.091}], "energy_above_that_mixture_meV_per_atom": 52}, "structure": {"cell": {"a": 4.799, "b": 6.201, "c": 9.431, "alpha": 122.68, "beta": 74.97, "gamma": 104.92}, "sites": [["Au", "2i", 0.1088, 0.5787, 0.1701], ["Au", "2i", 0.199, 0.1395, 0.3682], ["Au", "2i", 0.3348, 0.1456, 0.7565], ["Au", "2i", 0.447, 0.7066, 0.8983], ["In", "2i", 0.3218, 0.6526, 0.4548], ["Sb", "1a", 0, 0, 0]], "relaxed_in": "r²SCAN", "before_relaxation": {"source": "a calculated one from the Alexandria database", "space_group": "P-1", "cell": {"a": 4.94, "b": 5.178, "c": 9.314, "alpha": 104.83, "beta": 90.59, "gamma": 98.45}, "sites": [["Au", "2i", 0.1013, 0.5859, 0.1715], ["Au", "2i", 0.209, 0.1679, 0.3452], ["Au", "2i", 0.3475, 0.1317, 0.7516], ["Au", "2i", 0.4482, 0.7028, 0.9095], ["In", "2i", 0.2647, 0.7192, 0.4845], ["Sb", "1a", 0, 0, 0]]}}, "notes_on_the_results": {"notes": ["The crystal's relaxation moved far from the starting structure.", "No lower state came from starting with parallel spins."]}, "run_times": {"relaxation_and_ground_state": ["The learned potential PET-MAD, first guess at the structure, which DFT may not use (11 atoms): 22 s on 4 vCPUs (AMD EPYC).", "r²SCAN single point (11 atoms, 50 k-points, spin-polarised): 31 s on 4 vCPUs (Intel Xeon).", "r²SCAN single point, 4 runs (11 atoms): from 9 s (162 k-points, spin-polarised, light settings) to 20 s (420 k-points) on 16 vCPUs, summing to 51 s.", "r²SCAN relaxation, 3 runs (11 atoms): from 45 s (420 k-points, 6 steps) to 68 s (180 k-points, 9 steps) on 16 vCPUs, summing to 2.8 min.", "r²SCAN single point with band energies (11 atoms, 216 k-points, bands at 538 k-points): 31 s on 16 vCPUs (Intel Xeon).", "r²SCAN single point with density of states (11 atoms, 90 k-points, 720-point k-mesh for the density of states): 9 s on 16 vCPUs (AMD EPYC).", "r²SCAN+SOC single point with density of states (11 atoms, 90 k-points, 720-point k-mesh for the density of states): 72 s on 16 vCPUs (AMD EPYC).", "Together these used 92 vCPU-minutes."]}}